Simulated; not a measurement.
{"series": "Guests put into the same voids of amorphous Ru₅₀Zr₅₀, in which only the guest changes", "guest": "Ir", "host": "amorphous Ru₅₀Zr₅₀", "what": "One extra Ir atom, put in turn into each cell's roomiest void and the roomiest that lies 4.5 Å or more from that, and the lowest way that was found out of the place in which it comes to rest. That can be the site of a host atom, which it has pushed away. These are single hops, often uphill or with neighbours moving too, and not a path across the film.", "method": "Plane-wave PAW DFT in our DFT code, in neutral cells at the host's own lattice, with a Gaussian smearing of 0.1 eV and no vibrational terms. r²SCAN relaxed the atoms to about 0.025 eV/Å, and ran climbing-image elastic bands to 0.06, at the one k-point (¼, ¼, ¼) and without the program's default test that a top has only one unstable direction. Its energies are single points with a search for lower electronic states, on a shifted 2×2×2 mesh, with a smooth cutoff centred on 570 eV, and are extrapolated to no smearing. PBEsol and RPBE have the same structures, scaled to the host's volume in that functional, with no relaxation or search of their own, so a very low barrier can come out negative. They start from r²SCAN's state, or for a foreign guest from V to Ni afresh, with a moment on it.", "search": "The learned potential PET-MAD-S 1.6 let the guest fall, up to six times, to any lower state that it found within 2 Å or behind a barrier under 0.3 eV. It then pulled it in up to 16 directions until it rested in a well 2 Å or more away, and relaxed up to six of those paths. r²SCAN ran up to four of the lowest. From r²SCAN's start, another learned potential then made bands to up to 32 points around the guest, and r²SCAN ran up to three of the lowest. Where r²SCAN met a lower start, both searches proposed again from there, for up to six rounds in all. r²SCAN's lowest band from the last start that moves the guest 1.8 Å or more is given, with any that ends in a well preferred. In 1 of the voids a like guest's result pointed to a much lower path or site, so its path, or its whole structure with this guest in its place, was tried too, with more rounds from any lower start. ", "definitions": "The solution energy is the cell's with the guest, less the host's and that of an atom of the guest's element. Where the host relaxed to a lower state once the guest was taken out, that state is the reference (host_settled_by_eV). The barrier is the path's top over its start, and the top over the element is the sum of those two. Any settling of the glass along the path counts in its top and end. An element's reference is its crystal, relaxed in each functional: face-centred cubic Ir. A rate is (kT/h) exp(−barrier/kT), with that prefactor assumed, for a guest that is already at the start. It ignores the hop back, and so is no rate of diffusion. Neighbours lie within 0.45 Å of the sum of the two covalent radii. Charges and volumes are Bader's, and are null where the program warned of unstable basins at or beside the guest, and for Be, whose charges proved erratic. Moments are Hirshfeld's, and in a host that is otherwise no magnet a small one on the cell alone may be an artefact. atoms_near lists those within 3.6 Å of the guest, by their x, y and z from it in Å. band is at the one k-point, and gives each image's distance of the guest from its start in Å, and its energy in eV. Of the other bands, an unfinished one was usually stopped as too high, so its top is no saddle, and one to no well ends under 0.05 eV below its top. band's_warnings are the program's own codes. estimated_change_at_a_relaxed_volume_eV comes from the pressures and the bulk modulus, and isn't included in any value.", "lab_check": "This missed its check. In 16 scored cases in glasses of metals alone, the main method's mean barrier was on average 48% from the measured activation energy of diffusion (Hahn et al., 1987; Dörner and Mehrer, 1991; Sharma et al., 1994; Faupel et al., 2003; Rigoni et al., 2024), and too low in all, where our mark was 20%. So these single hops' barriers and rates shouldn't be taken for those of long-range diffusion. Changes between guests in one glass were off by a mean of 0.18 eV, or 65% of their measured size, and 8 of the 8 over 0.3 eV had the right sign. Ag's mean barrier in CuZr was 32% over a doubtful measurement that we had set aside beforehand. No solution energy was checked.", "known_errors": "Sites differ, so in nitrides and carbides a case's mean solution energy has a standard error of about 0.24 eV (34% of its typical size), and its mean barrier one of 0.23 eV (18%). In other hosts those are 0.16 eV (26%) and 0.18 eV (16%). A missed path leaves a barrier too high, and a missed site leaves a solution energy too high and usually its barrier too low. A settling of the glass that no run exposed counts as binding, and leaves a solution energy too low. The later rounds of the search lowered the first round's top by over 0.1 eV in 161 of 791 voids. In 5% of hops the motion across the top is chiefly the host's, so the barrier of the guest's own step may differ. In 15 cases, a search twice as hard from another seed moved 90 solution energies by a mean of 0.24 eV (31% of their mean size): 22 down and 14 up by over 0.1 eV, and at worst by 2.0. It moved 88 barriers by a mean of 0.29 eV (22% of their mean size): 22 down and 24 up by over 0.1 eV, and at worst by 2.5. It moved those 15 cases' mean barriers by a mean of 0.16 eV (12% of their mean size). Going from the one k-point to the mesh moved 1309 barriers of voids and vacancies by a mean of 0.05 eV (5% of their mean size), and a 3×3×3 mesh then moved 16 voids' barriers by a mean of 0.02 eV (1% of their mean size). VASP's r²SCAN, on the same structures, differed from 23 barriers by a mean of 0.005 eV (0.5% of their mean size). The test of a top's order left 13 voids' barriers unchanged, 12 of them in metallic glasses. Three more, in trial cells of nitrides, gave no comparison, as the repeat found a lower start. No larger cell was tried.", "the_host": {"cells": "3 periodic cells with no surface, chosen from four or five for a low energy and no strong Bragg peak, though so small a cell can be partly ordered or demixed. Learned potentials quenched them from the melt (NEP89, under 1 GPa, at about 7 and 30 K/ps; PET-MAD-S 1.6 at about 50 K/ps). The learned PET-MAD-S 1.6 annealed each briefly and kept whichever of 570 or more local disturbances, swaps of unlike atoms among them, lowered it, and r²SCAN relaxed it to about zero stress. Such a glass can still settle further, and a deposited film can be more porous, less pure or crystalline.", "atoms_in_a_cell": {"Ru": 50, "Zr": 50}, "in_r²SCAN_without_spin": {"density_g_cm3": 8.82, "one_cell's_rough_bulk_modulus_GPa": 170, "states_at_the_Fermi_level_per_eV_and_atom": 0.71}}, "over_the_voids": {"solution_energy_eV": {"count": 6, "mean": {"r²SCAN": -0.99, "PBEsol": -0.96, "RPBE": -0.95}, "r²SCAN's_range": [-1.5], "r²SCAN's_standard_error": 0.14, "methods'_agreement_beyond_0.05_eV": {"on_each_member's_sign": {"agree": 6, "disagree": 0}, "on_each_pair's_order": {"agree": 13, "disagree": 0, "too_close_to_tell": 2}}}, "barrier_eV": {"count": 6, "mean": {"r²SCAN": 1.11, "PBEsol": 1.2, "RPBE": 1.07}, "r²SCAN's_range": [1.68], "r²SCAN's_standard_error": 0.18, "methods'_agreement_beyond_0.05_eV": {"on_each_member's_sign": {"agree": 6, "disagree": 0}, "on_each_pair's_order": {"agree": 12, "disagree": 2, "too_close_to_tell": 1}}}, "top_over_the_element_eV": {"count": 6, "mean": {"r²SCAN": 0.12, "PBEsol": 0.24, "RPBE": 0.11}, "r²SCAN's_range": [0.62], "r²SCAN's_standard_error": 0.13, "methods'_agreement_beyond_0.05_eV": {"on_each_member's_sign": {"agree": 4, "disagree": 2}, "on_each_pair's_order": {"agree": 12, "disagree": 0, "too_close_to_tell": 3}}}}, "voids": [{"cell": 1, "took_the_site_of_a_host_atom": "Ru", "solution_energy_eV": {"r²SCAN": -1.06, "PBEsol": -1.13, "RPBE": -1.04}, "barrier_eV": {"r²SCAN": 1.68, "PBEsol": 1.77, "RPBE": 1.63}, "top_over_the_element_eV": {"r²SCAN": 0.62, "PBEsol": 0.64, "RPBE": 0.59}, "end_over_start_eV": {"r²SCAN": 1.43, "PBEsol": 1.53, "RPBE": 1.41}, "log10_of_the_hop's_rate_per_s": {"100 °C": {"r²SCAN": -9.7, "PBEsol": -11.0, "RPBE": -9.2, "spread": 1.8}, "400 °C": {"r²SCAN": 0.6, "PBEsol": -0.1, "RPBE": 0.9, "spread": 1.0}}, "in_r²SCAN": {"start's_distance_from_the_void_Å": 1.9, "at_the_start": {"neighbours": {"Ru": {"count": 4, "shortest_Å": 2.67, "mean_Å": 2.8}, "Zr": {"count": 7, "shortest_Å": 2.67, "mean_Å": 2.95}}, "charge_e": -1.57, "volume_Å³": 23.2, "moment_μB": 0.0}, "host_atoms_displaced_over_1_Å_at_the_start": {"Ru": 1}, "rise_in_the_cell's_pressure_on_insertion_GPa": 1.06, "estimated_change_at_a_relaxed_volume_eV": {"solution_energy": -0.04, "barrier": -0.03}, "at_the_top": {"neighbours": {"Ru": {"count": 5, "shortest_Å": 2.61, "mean_Å": 2.88}, "Zr": {"count": 5, "shortest_Å": 2.56, "mean_Å": 2.84}}, "charge_e": -1.35, "volume_Å³": 22.4, "moment_μB": 0.0, "atoms_near": "Zr -1.11 2.09 -0.98; Zr 1.48 1.72 1.23; Ru 1.01 -2.23 0.89; Zr -0.77 -2.10 -1.35; Ru 0.28 -0.53 2.65; Ru -1.72 -1.83 1.29; Zr 2.28 -0.91 -1.46; Ru -0.42 -0.06 -2.88; Ru 3.01 -0.50 1.30; Ru 1.36 1.75 -2.54; Zr -1.17 1.97 2.74"}, "moving_most_across_the_top": "the guest", "at_the_end": {"neighbours": {"Ru": {"count": 7, "shortest_Å": 2.59, "mean_Å": 2.9}, "Zr": {"count": 4, "shortest_Å": 2.6, "mean_Å": 2.64}}, "charge_e": -1.34, "volume_Å³": 21.3, "moment_μB": 0.0}, "jump_Å": 2.48, "neighbours_left_behind": 6, "other_atoms_that_moved_over_1_Å": ["Zr 1.4", "Ru 1.0"], "band": [[0.0, 0.0], [0.1, 0.11], [0.3, 0.24], [0.8, 0.78], [1.4, 1.42], [1.9, 1.6], [2.2, 1.48], [2.5, 1.38]], "other_bands'_tops_eV": ["1.60", "2.26 (unfinished)", "2.27 (unfinished)", "2.73 (unfinished)"], "moved_with_spin": false, "rise_in_the_cell's_pressure_from_start_to_top_GPa": 0.35}}, {"cell": 1, "solution_energy_eV": {"r²SCAN": -1.15, "PBEsol": -1.09, "RPBE": -1.09}, "barrier_eV": {"r²SCAN": 0.99, "PBEsol": 1.16, "RPBE": 0.97}, "top_over_the_element_eV": {"r²SCAN": -0.15, "PBEsol": 0.07, "RPBE": -0.11}, "end_over_start_eV": {"PBEsol": 0.59, "RPBE": 0.52}, "log10_of_the_hop's_rate_per_s": {"100 °C": {"r²SCAN": -0.5, "PBEsol": -2.7, "RPBE": -0.2, "spread": 2.5}, "400 °C": {"r²SCAN": 5.7, "PBEsol": 4.5, "RPBE": 5.9, "spread": 1.4}}, "in_r²SCAN": {"start's_distance_from_the_void_Å": 0.9, "at_the_start": {"neighbours": {"Ru": {"count": 2, "shortest_Å": 2.73, "mean_Å": 2.74}, "Zr": {"count": 8, "shortest_Å": 2.53, "mean_Å": 2.91}}, "charge_e": -1.96, "volume_Å³": 24.9, "moment_μB": 0.0, "atoms_near": "Zr -1.49 -1.63 1.21; Zr 2.31 1.11 -0.03; Ru -0.03 -2.38 -1.33; Ru -0.10 1.79 2.09; Zr -2.07 -0.09 -1.93; Zr -0.36 2.73 -0.82; Zr 1.25 -0.48 2.63; Zr 0.88 -0.27 -2.93; Zr 2.30 -2.20 0.17; Zr -2.60 1.56 1.14"}, "host_atoms_displaced_over_1_Å_at_the_start": {}, "rise_in_the_cell's_pressure_on_insertion_GPa": 1.37, "estimated_change_at_a_relaxed_volume_eV": {"solution_energy": -0.06, "barrier": -0.03}, "at_the_top": {"neighbours": {"Ru": {"count": 3, "shortest_Å": 2.48, "mean_Å": 2.83}, "Zr": {"count": 6, "shortest_Å": 2.53, "mean_Å": 2.83}}, "charge_e": -1.65, "volume_Å³": 24.2, "moment_μB": 0.0, "atoms_near": "Ru -1.34 -1.42 -1.53; Zr 1.61 1.95 0.18; Zr 2.05 -1.51 0.69; Zr -2.22 -0.56 1.43; Ru -0.80 2.09 1.71; Zr 0.20 0.66 -2.81; Zr 0.64 0.23 2.85; Ru 1.58 -1.85 -2.05; Zr -2.79 0.82 -1.54"}, "moving_most_across_the_top": "the guest", "at_the_end": {"neighbours": {"Ru": {"count": 4, "shortest_Å": 2.56, "mean_Å": 2.78}, "Zr": {"count": 6, "shortest_Å": 2.56, "mean_Å": 2.84}}, "charge_e": -1.52, "volume_Å³": 22.1, "moment_μB": 0.0}, "jump_Å": 2.67, "neighbours_left_behind": 5, "other_atoms_that_moved_over_1_Å": ["Zr 1.1", "Zr 1.0"], "band": [[0.0, 0.0], [0.1, 0.08], [0.3, 0.36], [0.7, 0.78], [1.2, 0.97], [1.5, 0.94], [1.8, 0.88], [2.2, 0.62], [2.7, 0.45]], "other_bands'_tops_eV": ["0.97", "1.42", "1.53 (unfinished)", "1.73 (unfinished)", "1.74 (unfinished)"], "moved_with_spin": false, "rise_in_the_cell's_pressure_from_start_to_top_GPa": 0.27}}, {"cell": 2, "solution_energy_eV": {"r²SCAN": -1.5, "PBEsol": -1.45, "RPBE": -1.43}, "barrier_eV": {"r²SCAN": 1.39, "PBEsol": 1.51, "RPBE": 1.29}, "top_over_the_element_eV": {"r²SCAN": -0.11, "PBEsol": 0.07, "RPBE": -0.14}, "end_over_start_eV": {"r²SCAN": 0.18, "PBEsol": 0.19, "RPBE": 0.12}, "log10_of_the_hop's_rate_per_s": {"100 °C": {"r²SCAN": -5.9, "PBEsol": -7.6, "RPBE": -4.5, "spread": 3.1}, "400 °C": {"r²SCAN": 2.7, "PBEsol": 1.8, "RPBE": 3.5, "spread": 1.7}}, "in_r²SCAN": {"start's_distance_from_the_void_Å": 1.3, "at_the_start": {"neighbours": {"Ru": {"count": 4, "shortest_Å": 2.7, "mean_Å": 2.89}, "Zr": {"count": 8, "shortest_Å": 2.7, "mean_Å": 3.0}}, "charge_e": -1.81, "volume_Å³": 24.0, "moment_μB": 0.0, "atoms_near": "Zr 1.87 -0.03 -1.95; Ru -1.20 2.39 0.38; Zr -1.86 -0.04 2.02; Zr 0.60 -2.69 -0.17; Ru -0.93 -0.93 -2.50; Zr 1.43 2.45 -0.06; Ru -2.28 -1.71 -0.48; Zr 2.56 -0.59 1.30; Ru 0.34 -1.62 2.67; Zr -0.66 1.75 -2.57; Zr 0.44 1.61 2.77"}, "host_atoms_displaced_over_1_Å_at_the_start": {"Ru": 1}, "rise_in_the_cell's_pressure_on_insertion_GPa": 1.26, "estimated_change_at_a_relaxed_volume_eV": {"solution_energy": -0.05, "barrier": -0.06}, "at_the_top": {"neighbours": {"Ru": {"count": 3, "shortest_Å": 2.51, "mean_Å": 2.84}, "Zr": {"count": 6, "shortest_Å": 2.57, "mean_Å": 2.74}}, "charge_e": -1.75, "volume_Å³": 23.5, "moment_μB": 0.0, "atoms_near": "Ru -2.07 0.01 -1.43; Zr -0.18 1.09 2.32; Zr 2.03 -1.36 0.83; Zr 1.05 -0.40 -2.45; Zr -1.00 2.49 -0.51; Zr -2.46 -0.69 1.22; Ru 2.49 1.45 0.67; Zr -0.30 -2.94 -0.74; Ru -0.29 -2.22 2.08"}, "moving_most_across_the_top": "the guest", "at_the_end": {"neighbours": {"Ru": {"count": 4, "shortest_Å": 2.46, "mean_Å": 2.78}, "Zr": {"count": 6, "shortest_Å": 2.69, "mean_Å": 2.82}}, "charge_e": -1.55, "volume_Å³": 22.2, "moment_μB": 0.0}, "jump_Å": 2.67, "neighbours_left_behind": 7, "other_atoms_that_moved_over_1_Å": ["Ru 2.7", "Zr 2.1"], "band": [[0.0, 0.0], [0.3, 0.44], [0.5, 1.0], [0.4, 1.27], [0.5, 1.22], [0.9, 1.42], [1.1, 1.44], [1.7, 1.34], [2.2, 1.16], [2.6, 0.57], [2.7, 0.16]], "other_bands'_tops_eV": ["1.44", "1.47", "1.88", "1.90 (unfinished)", "1.91 (unfinished)", "2.75 (unfinished)"], "moved_with_spin": false, "rise_in_the_cell's_pressure_from_start_to_top_GPa": 0.57}}, {"cell": 2, "solution_energy_eV": {"r²SCAN": -0.76, "PBEsol": -0.66, "RPBE": -0.78}, "barrier_eV": {"r²SCAN": 1.04, "PBEsol": 1.22, "RPBE": 1.11}, "top_over_the_element_eV": {"r²SCAN": 0.28, "PBEsol": 0.56, "RPBE": 0.33}, "end_over_start_eV": {"r²SCAN": 0.15, "PBEsol": 0.3, "RPBE": 0.21}, "log10_of_the_hop's_rate_per_s": {"100 °C": {"r²SCAN": -1.2, "PBEsol": -3.6, "RPBE": -2.1, "spread": 2.4}, "400 °C": {"r²SCAN": 5.3, "PBEsol": 4.0, "RPBE": 4.9, "spread": 1.3}}, "in_r²SCAN": {"start's_distance_from_the_void_Å": 1.3, "at_the_start": {"neighbours": {"Ru": {"count": 2, "shortest_Å": 2.51, "mean_Å": 2.89}, "Zr": {"count": 8, "shortest_Å": 2.52, "mean_Å": 2.88}}, "charge_e": -2.12, "volume_Å³": 25.7, "moment_μB": 0.0, "atoms_near": "Ru -2.08 -0.05 1.41; Zr 2.25 -0.72 0.88; Zr 1.40 -0.13 -2.27; Zr -1.72 -0.51 -2.08; Zr -1.64 2.29 -0.16; Zr 1.66 2.42 -0.48; Zr 0.51 -2.93 -0.70; Zr -0.38 -2.02 2.33; Zr 0.22 1.54 2.79; Ru -0.32 2.06 -2.51"}, "host_atoms_displaced_over_1_Å_at_the_start": {"Ru": 1}, "rise_in_the_cell's_pressure_on_insertion_GPa": 1.63, "estimated_change_at_a_relaxed_volume_eV": {"solution_energy": -0.09, "barrier": -0.04}, "at_the_top": {"neighbours": {"Ru": {"count": 3, "shortest_Å": 2.55, "mean_Å": 2.79}, "Zr": {"count": 7, "shortest_Å": 2.48, "mean_Å": 2.89}}, "charge_e": -1.82, "volume_Å³": 24.2, "moment_μB": 0.0, "atoms_near": "Zr 1.11 2.06 0.81; Ru -1.46 -0.69 -1.97; Zr 0.41 -2.65 -0.04; Zr 2.36 -0.38 -1.29; Zr 0.14 -0.47 2.76; Zr -2.40 -1.30 0.81; Ru -2.49 1.41 -0.39; Ru 2.33 -1.20 1.31; Zr -0.53 1.66 -2.57; Zr -1.83 2.06 2.28"}, "moving_most_across_the_top": "Ru, 2.5 Å from the guest", "at_the_end": {"neighbours": {"Ru": {"count": 3, "shortest_Å": 2.56, "mean_Å": 2.78}, "Zr": {"count": 6, "shortest_Å": 2.52, "mean_Å": 2.86}}, "charge_e": -1.7, "volume_Å³": 24.8, "moment_μB": 0.0}, "jump_Å": 2.47, "neighbours_left_behind": 5, "other_atoms_that_moved_over_1_Å": ["Ru 2.2"], "band": [[0.0, 0.0], [0.1, 0.03], [0.7, 0.43], [1.1, 0.7], [1.2, 0.76], [0.8, 0.5], [1.1, 0.59], [2.2, 0.9], [2.6, 0.96], [2.6, 0.62], [2.5, 0.13]], "other_bands'_tops_eV": ["0.99", "0.94 (to no well)", "0.94 (to no well)", "1.14 (unfinished)", "1.18 (unfinished)", "1.60 (unfinished)"], "moved_with_spin": false, "rise_in_the_cell's_pressure_from_start_to_top_GPa": 0.35}}, {"cell": 3, "solution_energy_eV": {"PBEsol": -0.62}, "barrier_eV": {"PBEsol": 0.46, "RPBE": 0.41}, "top_over_the_element_eV": {"PBEsol": -0.15, "RPBE": -0.12}, "end_over_start_eV": {"PBEsol": -0.63, "RPBE": -0.6}, "log10_of_the_hop's_rate_per_s": {"100 °C": {"r²SCAN": 8.0, "PBEsol": 6.6, "RPBE": 7.3, "spread": 1.4}, "400 °C": {"r²SCAN": 10.5, "PBEsol": 9.7, "RPBE": 10.0, "spread": 0.8}}, "in_r²SCAN": {"start's_distance_from_the_void_Å": 0.7, "at_the_start": {"neighbours": {"Ru": {"count": 5, "shortest_Å": 2.53, "mean_Å": 2.75}, "Zr": {"count": 6, "shortest_Å": 2.6, "mean_Å": 2.82}}, "charge_e": -1.47, "volume_Å³": 20.7, "moment_μB": 0.0, "atoms_near": "Ru -2.24 0.16 -1.16; Zr 2.04 1.57 -0.29; Ru 2.23 -1.41 0.45; Zr -0.18 -1.94 -1.87; Zr -1.00 2.49 0.43; Zr 0.20 -1.36 2.36; Ru 0.87 1.35 2.24; Ru -1.51 -2.38 0.42; Ru 2.00 -0.47 -2.10; Zr -0.10 1.49 -2.67; Zr -2.82 -0.33 1.29"}, "host_atoms_displaced_over_1_Å_at_the_start": {"Ru": 3}, "rise_in_the_cell's_pressure_on_insertion_GPa": 0.89, "estimated_change_at_a_relaxed_volume_eV": {"solution_energy": -0.03, "barrier": 0.0}, "at_the_top": {"neighbours": {"Ru": {"count": 5, "shortest_Å": 2.62, "mean_Å": 2.99}, "Zr": {"count": 6, "shortest_Å": 2.6, "mean_Å": 2.73}}, "charge_e": -1.73, "volume_Å³": 22.7, "moment_μB": 0.0, "atoms_near": "Zr -0.56 2.51 0.38; Zr 0.23 -2.02 -1.65; Ru -2.27 -0.53 -1.20; Zr 2.34 1.22 -0.25; Zr 0.77 -1.39 2.25; Zr -2.34 -0.51 1.45; Ru 1.22 1.33 2.24; Zr 0.11 1.38 -2.61; Ru -1.17 -2.61 0.78; Ru 2.70 -1.65 0.40; Ru 2.38 -0.65 -2.19"}, "moving_most_across_the_top": "the guest", "at_the_end": {"neighbours": {"Ru": {"count": 3, "shortest_Å": 2.97, "mean_Å": 3.04}, "Zr": {"count": 7, "shortest_Å": 2.58, "mean_Å": 2.77}}, "charge_e": -2.04, "volume_Å³": 25.0, "moment_μB": 0.0}, "jump_Å": 3.31, "neighbours_left_behind": 6, "other_atoms_that_moved_over_1_Å": ["Ru 1.6", "Zr 1.4", "Zr 1.1"], "band": [[0.0, 0.0], [0.1, 0.24], [0.2, 0.27], [0.5], [1.0, 0.37], [1.3, 0.38], [1.3, 0.28], [1.6, 0.31], [2.5, 0.19], [2.9, -0.31], [3.3, -0.61]], "other_bands'_tops_eV": ["0.92 (unfinished)", "1.03 (unfinished)", "1.15 (unfinished)", "1.24 (unfinished)", "1.50 (unfinished)", "1.66 (unfinished)"], "moved_with_spin": false, "rise_in_the_cell's_pressure_from_start_to_top_GPa": 0.06}}, {"cell": 3, "solution_energy_eV": {"r²SCAN": -0.95, "PBEsol": -0.85, "RPBE": -0.84}, "barrier_eV": {"r²SCAN": 1.18, "PBEsol": 1.08, "RPBE": 0.99}, "top_over_the_element_eV": {"r²SCAN": 0.23, "PBEsol": 0.23, "RPBE": 0.15}, "end_over_start_eV": {"PBEsol": 0.3, "RPBE": 0.3}, "log10_of_the_hop's_rate_per_s": {"100 °C": {"r²SCAN": -3.0, "PBEsol": -1.7, "RPBE": -0.4, "spread": 2.6}, "400 °C": {"r²SCAN": 4.3, "PBEsol": 5.1, "RPBE": 5.8, "spread": 1.5}}, "in_r²SCAN": {"start's_distance_from_the_void_Å": 0.9, "at_the_start": {"neighbours": {"Ru": {"count": 5, "shortest_Å": 2.59, "mean_Å": 2.94}, "Zr": {"count": 6, "shortest_Å": 2.58, "mean_Å": 2.81}}, "charge_e": -1.59, "volume_Å³": 22.9, "moment_μB": 0.0}, "host_atoms_displaced_over_1_Å_at_the_start": {"Zr": 1}, "rise_in_the_cell's_pressure_on_insertion_GPa": 1.07, "estimated_change_at_a_relaxed_volume_eV": {"solution_energy": -0.04, "barrier": 0.01}, "at_the_top": {"neighbours": {"Ru": {"count": 2, "shortest_Å": 2.58, "mean_Å": 2.77}, "Zr": {"count": 6, "shortest_Å": 2.53, "mean_Å": 2.7}}, "charge_e": -1.83, "volume_Å³": 24.0, "moment_μB": 0.0}, "moving_most_across_the_top": "Ru, 4.5 Å from the guest", "at_the_end": {"neighbours": {"Ru": {"count": 4, "shortest_Å": 2.56, "mean_Å": 2.88}, "Zr": {"count": 7, "shortest_Å": 2.64, "mean_Å": 2.93}}, "charge_e": -1.68, "volume_Å³": 23.8, "moment_μB": 0.0}, "jump_Å": 2.34, "neighbours_left_behind": 6, "other_atoms_that_moved_over_1_Å": ["Ru 1.8", "Ru 1.7", "Zr 1.6", "Zr 1.4", "Zr 1.4", "Zr 1.3", "Zr 1.2"], "band": [[0.0, 0.0], [1.5, 0.35], [1.9, 0.8], [1.9, 0.9], [2.0], [2.1, 0.89], [2.3, 0.43]], "other_bands'_tops_eV": ["1.06", "1.07", "1.46 (unfinished)", "1.64 (unfinished)", "1.66 (unfinished)", "1.74 (unfinished)"], "moved_with_spin": false, "rise_in_the_cell's_pressure_from_start_to_top_GPa": -0.13}}], "run_times": ["a search for paths on the learned potential PET-MAD-S 1.6 (101 atoms): 2,905 s on 16 vCPUs (AMD EPYC).", "r²SCAN relaxations and elastic bands in our DFT code, for a guest in a void, 6 runs (101 atoms): 1,288 to 3,799 s each on 16 vCPUs (AMD EPYC).", "searches for saddles and their ends with a learned potential, and not DFT, 10 runs (101 atoms): 76 to 218 s each on one shared H100.", "r²SCAN relaxations and elastic bands in our DFT code, for a guest in a void, 13 runs (101 atoms): 50 to 115 s each on one H200.", "searches for lower electronic states, and single points in r²SCAN, PBEsol and RPBE, in our DFT code, 5 runs (101 atoms): 107 to 148 s each on one H200.", "r²SCAN relaxations and elastic bands in our DFT code, for a guest in a void, 3 runs (101 atoms): 52 to 137 s each on one H100.", "a search for paths on the learned potential PET-MAD-S 1.6, 5 runs (101 atoms): 1,275 to 2,520 s each on 4 vCPUs (AMD EPYC, Intel Xeon).", "searches for lower electronic states, and single points in r²SCAN, PBEsol and RPBE, in our DFT code (101 atoms): 144 s on one H100.", "r²SCAN relaxation of an element's crystal in our DFT code (1 atoms): 9 s on 8 vCPUs (AMD EPYC).", "PBEsol relaxation of an element's crystal in our DFT code (1 atoms): 7 s on 8 vCPUs (AMD EPYC).", "RPBE relaxation of an element's crystal in our DFT code (1 atoms): 7 s on 8 vCPUs (AMD EPYC).", "searches for lower electronic states, and single points in r²SCAN, PBEsol and RPBE, in our DFT code, 3 runs (100 atoms): 1,354 to 2,119 s each on 16 vCPUs (AMD EPYC)."]}